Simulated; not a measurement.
{"formula": "AgC4N3", "space_group": "Ima2", "property": "electronic permittivity and Born charges", "method": {"name": "HSE06 perturbation theory, with the ions held, on the structure from r²SCAN+rVV10", "program": "dft", "known_error": "In our tests of HSE06 on 19 crystals without moments, the electronic permittivity was typically 2% from the measured one, and at worst 35% too low."}, "notes": ["The indices and the reflectance, at normal incidence, hold well below the gap and above the vibrations, and the polarisability is by Clausius and Mossotti's relation. A single permittivity is a mean over directions, and the single index and the reflectance follow from the mean electronic permittivity. The principal indices are listed lowest first, and the birefringence is their spread.", "Tensors have x along a and y in the plane of a and b, and a Born tensor is that of the atom at its site's listed position, with a row for each direction of the field. An element's sites are numbered in the structure's order.", "The structure's stability wasn't tested in HSE06.", "The remaining notes are on the crystal's structure and ground state.", "The gap in r²SCAN+rVV10 is typically 20 to 30% too narrow, by our tests."], "structure": {"cell": {"a": 7.872, "b": 9.461, "c": 6.375}, "sites": [["Ag", "4b", 0.25, 0.1395, 0], ["C", "4b", 0.25, 0.5525, 0.0734], ["C", "4b", 0.25, 0.6247, 0.8824], ["C", "8c", 0.0955, 0.6599, 0.789], ["N", "4b", 0.25, 0.0053, 0.7337], ["N", "8c", 0.0355, 0.1892, 0.2169]], "relaxed_in": "r²SCAN+rVV10", "starting_structure": "a calculated one from the Materials Project"}, "values": {"electronic_permittivity": 3.18, "refractive_index": 1.78, "principal_refractive_indices": [1.592, 1.829, 1.911], "birefringence": 0.319, "reflectance_below_the_gap": 0.079, "electronic_polarisability_Å3_per_formula_unit": 11.9, "electronic_permittivity_tensor": [[3.65, 0, 0], [0, 2.53, 0], [0, 0, 3.34]], "born_charges_e": [{"site": "Ag", "mean": 1.16, "tensor": [[1.39, 0, 0], [0, 0.9, -0.04], [0, 0.06, 1.19]]}, {"site": "C1", "mean": 0.76, "tensor": [[-0.16, 0, 0], [0, 0.73, -0.69], [0, -0.72, 1.71]]}, {"site": "C2", "mean": -0.98, "tensor": [[-1.4, 0, 0], [0, -0.5, 0.39], [0, 0.4, -1.04]]}, {"site": "C3", "mean": 0.87, "tensor": [[1.82, -0.56, 0.94], [-0.59, 0.39, -0.13], [0.89, -0.11, 0.39]]}, {"site": "N1", "mean": -0.78, "tensor": [[-0.45, 0, 0], [0, -0.7, -0.35], [0, -0.34, -1.19]]}, {"site": "N2", "mean": -0.95, "tensor": [[-1.51, -0.2, 0.38], [-0.33, -0.61, 0.05], [0.45, 0.08, -0.72]]}]}, "ground_state": {"method": "r²SCAN+rVV10", "program": "dft", "energy_above_hull_meV_per_atom": 525, "magnetic_order": "none"}, "notes_on_the_results": {"notes": ["Light that passes straight through the layers has indices of 1.829 and 1.911, which differ by 0.082."]}, "run_times": {"this_property": ["HSE06 single point (16 atoms, 16 k-points): 7 s on 16 vCPUs (AMD EPYC).", "HSE06 DFPT permittivity and Born charges with their ground state (16 atoms, 16 k-points, further k-points of its own for the field's response): 31 s on 16 vCPUs (AMD EPYC).", "Together these used 10 vCPU-minutes."]}}